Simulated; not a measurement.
{"formula": "LaMg4Cu", "space_group": "P-62m", "property": "Bader charges", "method": {"name": "r²SCAN, with Bader's analysis of the density", "program": "our DFT code", "known_error": "In our tests on over 100 crystals, our DFT code's and VASP's mean charges of an element differed by 0.01 e in the median, and by about 0.3 e at most, in perchlorates, where our DFT code's match a calculation with all the electrons."}, "notes": ["Sites are numbered by element in the order of the structure's list, and are given only where an element's atoms differ by 0.05 e or more.", "A Bader charge is not an oxidation state: in a salt it's usually smaller, and in an alloy it also counts how the atoms share the space.", "Our own script averages the atoms' charges, and gives any maximum of the density on a bond between two like atoms of a non-metal or metalloid to those atoms.", "Electrons between the atoms, as in an electride, count as an atom's unless the density has a maximum there."], "caution": "The crystal's structure or ground state is in some doubt; see the notes after the results.", "structure": {"cell": {"a": 10.294, "c": 4.562}, "sites": [["La", "3f", 0.4067, 0, 0], ["Mg", "3f", 0.748, 0, 0], ["Mg", "3g", 0.1646, 0, 0.5], ["Mg", "6k", 0.1838, 0.7035, 0.5], ["Cu", "1a", 0, 0, 0], ["Cu", "2c", "1/3", "2/3", 0]], "relaxed_in": "r²SCAN", "starting_structure": "a calculated one from the Materials Project"}, "values": {"mean_charges_e": {"La": 1.01, "Mg": 0.49, "Cu": -2.97}, "charges_of_unlike_sites_e": {"Mg1": 0.6, "Mg2": 0.39, "Mg3": 0.49, "Cu1": -4.04, "Cu2": -2.44}, "mean_basin_volumes_Å3": {"La": 28.4, "Mg": 17.5, "Cu": 41.1}}, "ground_state": {"method": "r²SCAN", "program": "our DFT code", "energy_above_hull_meV_per_atom": 11, "magnetic_order": "none"}, "notes_on_the_results": {"notes": ["The remaining notes are on the crystal's structure and ground state.", "Learned potentials relaxed some other structures of this formula and put them higher, and DFT didn't calculate them, so one may still be lower."]}, "run_times": {"this_property": ["Our DFT code, r²SCAN single point with Bader charges (18 atoms, 275 k-points): 16 s on 16 vCPUs (AMD EPYC)."]}}